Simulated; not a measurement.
{"formula": "NbWMo", "space_group": "Fmm2", "property": "Bader charges", "method": {"name": "r²SCAN, with Bader's analysis of the density", "program": "our DFT code", "known_error": "In our tests on over 100 crystals, our DFT code's and VASP's mean charges of an element differed by 0.01 e in the median, and by about 0.3 e at most, in perchlorates, where our DFT code's match a calculation with all the electrons."}, "notes": ["A Bader charge is not an oxidation state: in a salt it's usually smaller, and in an alloy it also counts how the atoms share the space.", "Our own script averages the atoms' charges, and gives any maximum of the density on a bond between two like atoms of a non-metal or metalloid to those atoms.", "Electrons between the atoms, as in an electride, count as an atom's unless the density has a maximum there.", "The values leave out spin–orbit coupling."], "caution": "The crystal's structure or ground state is in some doubt; see the notes after the results.", "values": {"mean_charges_e": {"Nb": 0.44, "W": -0.3, "Mo": -0.14}, "mean_basin_volumes_Å3": {"Nb": 15.2, "W": 17.6, "Mo": 16.5}}, "structure": {"cell": {"a": 3.196, "b": 4.539, "c": 13.573}, "sites": [["Nb", "4a", 0, 0, 0], ["W", "4a", 0, 0, 0.3298], ["Mo", "4a", 0, 0, 0.6693]], "relaxed_in": "r²SCAN", "starting_structure": "a calculated one from the Materials Project"}, "ground_state": {"method": "r²SCAN", "program": "our DFT code", "energy_above_hull_meV_per_atom": 48, "magnetic_order": "none"}, "notes_on_the_results": {"notes": ["The remaining notes are on the crystal's structure and ground state.", "Another structure of this formula, one from Alexandria in space group I4mm, lies 33 meV per atom below the crystal."]}, "run_times": {"this_property": ["Our DFT code, r²SCAN single point with Bader charges (3 atoms, 4,608 k-points): 38 s on 4 vCPUs (AMD EPYC)."]}}